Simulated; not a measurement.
{"formula": "Ca3GdSb3", "space_group": "Cc", "property": "Mössbauer parameters", "of": {"nucleus": "155Gd"}, "method": {"name": "r²SCAN+rVV10", "program": "dft", "known_error": "In our tests its isomer shifts missed 17 measured ones by 0.02 mm/s on average, of a range of 0.7."}, "notes": ["The parameters are for atoms at rest. Velocities are for the γ ray of 86.5 keV. The coupling is eQVzz, for the ground level's tabulated quadrupole moment Q of +1270 mb (Stone, IAEA, INDC(NDS)-0833, 2021).", "The isomer shift is against a source in SmPd₃, from the density at the nucleus by a straight line that is fitted to the measured shifts of 17 sites. Thirteen of those sites are in closely related silicides, and none is in an oxide. In our tests on three metals, Vzz was 0.4 to 1.6 times the measured one.", "Spin–orbit coupling is left out, which can move the gradients at and beside Gd and Sb. In our tests it moved some heavy elements' by next to nothing, and Bi's in Bi₂Se₃ by over half.", "The gradients are those of the magnetic state, whose order, uneven filling of the orbitals or slight distortion can give a site a gradient or an asymmetry that the structure's symmetry forbids.", "The remaining notes are on the crystal's structure and ground state.", "Without spin–orbit coupling, a narrow gap in r²SCAN+rVV10 of a compound of Sb, Te, Hg or Tl can be too wide as well as too narrow.", "With spin–orbit coupling a gap in r²SCAN+rVV10 is usually too narrow, so it needn't be nearer the real one than the gap without.", "r²SCAN+rVV10 can choose the wrong magnetic order, or give one to a crystal that really has none."], "structure": {"cell": {"a": 9.401, "b": 13.217, "c": 8.162, "beta": 125.14}, "sites": [["Ca", "4a", 0, 0.0007, 0], ["Ca", "4a", 0.101, 0.2483, 0.2127], ["Ca", "4a", 0.3149, 0.1791, 0.8486], ["Gd", "4a", 0.0691, 0.4267, 0.854], ["Sb", "4a", 0.2431, 0.3794, 0.6043], ["Sb", "4a", 0.3162, 0.0608, 0.4823], ["Sb", "4a", 0.4287, 0.3106, 0.2246]], "relaxed_in": "r²SCAN+rVV10", "starting_structure": "a guess, made by putting other elements into another crystal's structure, and relaxing or resizing it with learned potentials"}, "values": {"sites": {"Gd": {"isomer_shift_mm_per_s": 0.5, "quadrupole_coupling_mm_per_s": -1.55, "Vzz_1e21_V_per_m2": -3.53, "asymmetry": 0.37, "Vzz_axis": "at 46° to its shortest bond (to Sb)"}}}, "ground_state": {"method": "r²SCAN+rVV10", "program": "dft", "energy_above_hull_meV_per_atom": 0, "magnetic_order": "antiferromagnetic"}, "notes_on_the_results": {"notes": ["No hyperfine field is given, since in our tests at Eu and Gd its contact part was 3 to 8 times the whole measured field."]}, "run_times": {"this_property": ["r²SCAN+rVV10 single point with electric field gradients (14 atoms, 96 k-points, spin-polarised): 62 s on 16 vCPUs (AMD EPYC)."]}}